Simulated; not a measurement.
{"formula": "LiSr3Be3(BO3)3F4", "space_group": "R3m", "property": "quasiparticle band gap", "method": {"name": "G₀W₀ from r²SCAN, without phonons or spin–orbit coupling, but for the values that name the coupling", "program": "dft", "known_error": "In our tests on 11 crystals to which it gave over 7 eV, G₀W₀ from r²SCAN missed the measured band gap by 0.45 eV on average and by up to 0.9, and was too wide in all five oxides and too narrow in three of four fluorides."}, "notes": ["For the gap with spin–orbit coupling, each band edge is moved as the coupling moves it in r²SCAN.", "Excitons absorb light below this gap: by some tens of meV in a covalent semiconductor, by up to several tenths of an eV in an oxide, and by 1 to 4 eV where molecular ions or separate groups, such as NO₂⁻ or VO₄³⁻, hold them.", "The DFT code gives the quasiparticle levels, and our own scripts extrapolate them in plane waves and k-points and interpolate them onto a denser mesh of k-points.", "Coordinates of k are in the reciprocal axes of the conventional cell."], "caution": "Some of these results are doubtful; see the notes after them.", "structure": {"cell": {"a": 10.45, "c": 8.321}, "sites": [["Li", "3a", 0, 0, -0.0008], ["Sr", "9b", 0.1329, 0.8671, 0.7229], ["Be", "9b", 0.2427, 0.7573, 0.0248], ["B", "9b", 0.1569, 0.8431, 0.2509], ["O", "9b", 0.2315, 0.7685, 0.2139], ["O", "18c", 0.0066, 0.2449, 0.2705], ["F", "3a", 0, 0, 0.3261], ["F", "9b", 0.2449, 0.7551, 0.562]], "relaxed_in": "r²SCAN", "starting_structure": "a calculated one from the Materials Cloud three-dimensional crystals database, as copied in the data set Massive Atomic Diversity"}, "values": {"band_gap_eV": 8.42, "gap_type": "indirect, but nearly direct", "valence_top_at": "zone-boundary point k = (0, 1, 0.5)", "conduction_bottom_at": "Γ", "least_direct_gap_eV": 8.43, "least_direct_gap_at": "Γ", "numerical_error_eV": 0.12, "quasiparticle_weight_at_valence_top": 0.81, "quasiparticle_weight_at_conduction_bottom": 0.88, "gap_between_the_same_states_in_r²SCAN_eV": 5.61, "gap_between_the_same_states_with_bare_exchange_eV": 15.2, "band_gap_with_spin_orbit_eV": 8.42, "least_direct_gap_with_spin_orbit_eV": 8.43}, "ground_state": {"method": "r²SCAN", "program": "dft", "energy_above_hull_meV_per_atom": 50, "band_gap_eV": 5.61, "magnetic_order": "none"}, "notes_on_the_results": {"notes": ["Other k-points, in another valley or along a flat band, lie so near an edge in energy that whether the gap is direct is too close to tell. Taken at face value, the valence band is 0.01 eV lower at Γ than at the zone-boundary point k = (0, 1, 0.5).", "On 32 k-points, with the screening and the empty bands cut off at 100 eV, G₀W₀'s gap is an unconverged 7.64 eV. Extrapolating the mesh, from 16 and 32 points, changes that by −0.01 eV. Extrapolating the basis, by runs with harder PAW files and cutoffs of up to 260 eV on a coarser mesh, and by a remainder that is fitted to higher cutoffs in small cells, changes it by +0.78 eV. The numerical error is about ±0.12 eV, mostly from the basis.", "Leaving out phonons usually makes so wide a gap wider than the real one, but G₀W₀ itself can fall short here, and the two errors then partly cancel: against measured gaps with the phonons' narrowing removed, G₀W₀ from r²SCAN was 0.3 eV too narrow in MgO and 0.9 in LiF.", "Spin–orbit coupling changes r²SCAN's gap by under 0.02 eV."]}, "run_times": {"this_property": ["G₀W₀@r²SCAN quasiparticle energies with their ground state, 4 runs (23 atoms): from 14 s (2 k-points, 661 bands, 100 eV screening cutoff) to 80 s (16 k-points, 661 bands, 100 eV screening cutoff) on 4 vCPUs (Intel Xeon), summing to 3.6 min.", "G₀W₀@r²SCAN quasiparticle energies with their ground state, 2 runs (23 atoms): 33 s (2 k-points, 2,565 bands, 260 eV screening cutoff) and 72 s (32 k-points, 661 bands, 100 eV screening cutoff) on 16 vCPUs.", "r²SCAN single point with band energies (23 atoms, 54 k-points, bands at 6 k-points): 24 s on 4 vCPUs (Intel Xeon).", "r²SCAN+SOC single point with band energies (23 atoms, 54 k-points, with a search for the band edges over many further k-points): 17 s on 16 vCPUs (AMD EPYC).", "Together these used 48 vCPU-minutes."]}}